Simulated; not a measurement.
{"material": "amorphous SiO₂/largely crystalline HfO₂ with an oxide layer of 75% Be and 25% Li", "family": "dipole layers between amorphous silica and largely crystalline hafnia", "design": {"dopant": "Li", "codopant": "Be", "share": 75}, "added_cations_1e14_per_cm2": {"Be": 5.44, "Li": 1.81}, "method": "Learned potentials made this structure. NEP89 quenched the two films, and PET-MAD relaxed them, and then, with every mass set to 25 u, melted the middle of the stack at 5000 K, held it at 3200 K for 4.5 ps, cooled it to 1400 K in 9 ps and then to 100 K, and relaxed it. r²SCAN at 500 eV (PAW, Γ point, dipole correction) then relaxed it for up to 12 steps, towards 0.12 eV/Å. Atoms tagged 0 stayed where the potentials put them, and those tagged 2 moved as one body. The undoped stacks' and crystalline oxides' values were calculated beforehand in the DFT code, with the same PAW files. A threshold shift is the vacuum step of a blank, which is the same stack with a layer of HfO₂, less this stack's.", "check_against_measurements": "This method missed its check: for six elements, differences between mean shifts were 0.32 V off, where 0.25 was allowed and predicting no change gives 0.44. That supports a large change's direction, and not its size. The other quantities are unchecked. No measured shift was compared for Be. No measured shift was compared for Li.", "limits": "There is no silicon channel, gate metal or fixed charge, and the layer was put at the interface by hand. The potentials have no explicit long-range electrostatics. PET-MAD's energies favour large dipoles more than r²SCAN's do, so it probably exaggerates differences between layers. The slab's free faces can set its gap. The melt's height is fixed by an assumed volume for each oxide, which the added thickness mostly repeats.", "note": "This is one small glass. Its step scatters from glass to glass by 0.6 to 1.2 V, depending on the layer, so only the mean of many is a prediction. A state's shares are as the DFT code divides it among the atoms, and another division would give other shares.", "zero_of_the_shifts": "The blank only adds HfO₂ to HfO₂, which should shift nothing, yet its vacuum step lies 0.26 ± 0.05 V from that of the stack with no layer, for an unknown cause. So the zero of these shifts is unsure by about that much, and those from the blank were mostly more negative than the measured ones. This layer's mean shift is negative from the blank and positive from the stack with no layer, so the calculation doesn't show which way it moves a threshold.", "threshold_shift_of_all_cells_V": {"mean": -0.21, "standard_error": 0.079, "cells": 128, "mean_from_the_stack_with_no_layer": 0.055}, "r2SCAN": {"vacuum_step_hafnia_less_silica_eV": -0.851, "slab_gap_eV": 4.435, "highest_filled_state_shares": {"O": 0.96, "Si": 0.0, "Hf": 0.04, "Be": 0.0, "Li": 0.0}, "lowest_empty_state_shares": {"O": 0.39, "Si": 0.01, "Hf": 0.59, "Be": 0.01, "Li": 0.0}, "threshold_shift_V": -0.439, "largest_force_left_eV_per_angstrom": 0.074, "dopants": {"Be": {"effective_coordination_number": 2.95, "oxygen_bond_angstrom": 1.557, "share_of_its_oxygens_on_Si": 0.62, "share_of_its_oxygens_on_Hf": 0.56}, "Li": {"effective_coordination_number": 3.79, "oxygen_bond_angstrom": 2.021, "share_of_its_oxygens_on_Si": 0.5, "share_of_its_oxygens_on_Hf": 0.5}}, "Si_O_Si_bridges": 41, "oxygens_on_one_Si": 14, "O_O_bonds": 0}, "structure_from_the_learned_potentials": {"cell_angstrom": [10.5, 10.5, 28.0], "elements": "O Si O Si O O O Si Si Si Si O O O O O O O Si O O O O O O O O Si Si O O O Si Si Si Si O O O O O Si O Si Si O O Si O O O Si Si Si O O Si O O O O O O O O O O Si Si O O Si O O O Hf Hf O O O O Hf Hf O O Hf O O O Hf Hf O Hf O O O O O O Hf Hf Hf O Hf Hf O O O O O O O O O Hf Hf Hf O O O O Hf Hf O O O Hf O O Hf O Hf Hf O Hf O O O O Hf O O O O Be Be Be Li O Be Li Be O O O O O O Be", "tags": "000111001000100001110011001000101100001100001110000111111100111110111110122111221122221221111121112222111211111111122221222222111121212122122222111111111111111", "positions_angstrom": [[5.39, 8.342, 6.031], [2.246, 3.444, 6.115], [2.34, 6.485, 8.099], [2.115, 8.931, 11.729], [8.916, 5.418, 10.628], [8.127, 2.374, 12.307], [1.194, 2.421, 5.397], [0.856, 8.887, 6.613], [8.042, 6.738, 10.993], [4.861, 2.137, 6.729], [2.404, 6.354, 6.47], [0.125, 1.775, 7.722], [10.361, 3.9, 13.5], [1.341, 10.381, 6.176], [5.27, 7.155, 8.346], [6.27, 3.005, 6.741], [5.158, 4.375, 8.59], [4.044, 3.199, 10.696], [1.619, 1.402, 11.447], [8.843, 9.72, 13.497], [3.773, 2.955, 5.822], [7.704, 4.504, 8.625], [5.731, 9.427, 16.928], [4.453, 3.697, 13.339], [3.962, 6.274, 6.101], [1.108, 8.76, 8.211], [2.274, 7.93, 10.474], [6.443, 4.4, 7.594], [5.823, 9.786, 6.644], [7.312, 9.922, 6.056], [8.865, 1.99, 9.702], [1.628, 7.661, 5.875], [9.65, 9.164, 12.181], [4.85, 7.984, 12.136], [0.986, 2.712, 8.702], [5.941, 8.342, 9.202], [6.418, 5.698, 6.602], [5.719, 9.681, 8.273], [2.152, 10.421, 11.098], [9.356, 1.987, 14.614], [4.353, 1.982, 8.28], [0.433, 1.247, 6.219], [5.031, 0.62, 6.171], [8.786, 10.09, 6.608], [9.612, 2.482, 13.072], [5.128, 8.673, 10.61], [3.522, 8.929, 12.556], [1.553, 7.498, 9.112], [9.752, 8.802, 6.345], [9.444, 0.815, 5.756], [1.853, 4.984, 5.78], [4.237, 2.628, 12.202], [10.488, 5.261, 10.241], [6.958, 1.719, 11.357], [0.221, 1.616, 12.241], [2.796, 1.913, 12.469], [5.671, 0.32, 15.976], [6.486, 2.709, 10.079], [0.121, 3.906, 9.349], [8.699, 10.322, 8.224], [9.684, 10.059, 10.774], [7.34, 7.658, 9.79], [4.317, 6.501, 12.088], [0.225, 6.659, 9.452], [1.649, 2.009, 9.975], [2.088, 3.343, 7.714], [0.975, 5.156, 11.472], [8.702, 0.39, 9.755], [4.947, 3.033, 9.4], [7.074, 6.11, 12.126], [9.017, 7.741, 11.81], [5.295, 6.881, 6.744], [3.62, 5.36, 16.649], [7.706, 0.569, 22.599], [7.378, 9.319, 20.785], [4.684, 5.833, 18.481], [9.086, 0.162, 15.657], [7.515, 7.893, 15.116], [10.147, 0.574, 22.548], [4.85, 9.326, 20.589], [5.483, 1.521, 12.108], [9.776, 3.956, 15.669], [1.016, 4.069, 21.074], [2.455, 4.068, 22.601], [4.897, 7.574, 22.547], [8.852, 5.819, 22.174], [0.836, 4.048, 18.929], [7.706, 4.069, 22.603], [2.129, 2.319, 20.786], [10.006, 2.299, 18.404], [7.326, 7.886, 17.201], [2.45, 5.01, 13.675], [6.976, 6.262, 14.08], [5.544, 0.544, 19.055], [2.456, 0.568, 22.6], [3.603, 4.121, 18.782], [9.048, 3.965, 17.608], [0.615, 5.234, 16.545], [7.378, 2.321, 20.787], [3.601, 5.819, 22.175], [3.602, 9.318, 22.174], [6.266, 4.071, 21.076], [2.722, 2.885, 15.405], [10.25, 5.784, 18.381], [0.598, 9.395, 17.91], [2.128, 9.319, 20.786], [6.146, 4.093, 18.884], [6.126, 7.737, 18.914], [6.001, 6.211, 16.817], [4.163, 0.298, 15.335], [8.204, 4.973, 14.996], [3.126, 1.961, 17.743], [6.986, 10.494, 15.015], [2.651, 9.805, 17.609], [4.997, 2.407, 18.476], [1.015, 0.569, 21.075], [8.852, 2.32, 22.176], [10.147, 4.075, 22.544], [10.101, 2.326, 20.59], [0.659, 2.546, 16.764], [7.707, 7.569, 22.6], [1.016, 7.57, 21.072], [8.852, 9.319, 22.175], [2.456, 7.568, 22.598], [10.1, 9.328, 20.589], [10.1, 5.828, 20.589], [4.46, 9.202, 18.554], [3.579, 7.444, 18.622], [8.801, 1.253, 17.235], [2.297, 3.91, 17.241], [2.128, 5.818, 20.786], [2.479, 0.94, 16.181], [6.266, 7.569, 21.074], [0.594, 0.59, 18.919], [6.265, 0.569, 21.074], [5.82, 1.746, 16.725], [7.379, 5.818, 20.788], [10.147, 7.574, 22.545], [0.698, 7.545, 18.755], [3.601, 2.318, 22.176], [4.851, 2.325, 20.592], [4.896, 4.073, 22.547], [4.897, 0.571, 22.546], [4.85, 5.828, 20.591], [3.129, 3.767, 14.259], [1.142, 4.786, 12.894], [3.962, 5.528, 13.223], [7.396, 4.851, 17.632], [7.278, 0.287, 10.656], [8.028, 3.24, 9.377], [4.394, 10.362, 11.353], [4.812, 5.842, 15.874], [6.081, 8.42, 13.116], [9.104, 9.096, 17.087], [8.499, 6.502, 17.942], [5.067, 5.883, 14.409], [0.731, 8.857, 12.558], [0.646, 10.356, 16.004], [7.199, 9.143, 14.046]]}, "structure_after_r2SCAN": {"cell_angstrom": [10.5, 10.5, 28.0], "elements": "O Si O Si O O O Si Si Si Si O O O O O O O Si O O O O O O O O Si Si O O O Si Si Si Si O O O O O Si O Si Si O O Si O O O Si Si Si O O Si O O O O O O O O O O Si Si O O Si O O O Hf Hf O O O O Hf Hf O O Hf O O O Hf Hf O Hf O O O O O O Hf Hf Hf O Hf Hf O O O O O O O O O Hf Hf Hf O O O O Hf Hf O O O Hf O O Hf O Hf Hf O Hf O O O O Hf O O O O Be Be Be Li O Be Li Be O O O O O O Be", "tags": "000111001000100001110011001000101100001100001110000111111100111110111110122111221122221221111121112222111211111111122221222222111121212122122222111111111111111", "positions_angstrom": [[5.39, 8.342, 6.031], [2.246, 3.444, 6.115], [2.34, 6.485, 8.099], [1.97, 8.904, 11.735], [8.88, 5.417, 10.588], [8.017, 2.35, 12.204], [1.194, 2.421, 5.397], [0.856, 8.887, 6.613], [7.957, 6.692, 10.959], [4.861, 2.137, 6.729], [2.404, 6.354, 6.47], [0.125, 1.775, 7.722], [10.211, 3.886, 13.364], [1.341, 10.381, 6.176], [5.27, 7.155, 8.346], [6.27, 3.005, 6.741], [5.158, 4.375, 8.59], [4.046, 3.217, 10.742], [1.533, 1.358, 11.403], [8.65, 9.718, 13.415], [3.773, 2.955, 5.822], [7.704, 4.504, 8.625], [5.371, 9.393, 16.703], [4.421, 3.435, 13.475], [3.962, 6.274, 6.101], [1.108, 8.76, 8.211], [2.195, 7.896, 10.503], [6.443, 4.4, 7.594], [5.823, 9.786, 6.644], [7.312, 9.922, 6.056], [8.851, 1.968, 9.688], [1.628, 7.661, 5.875], [9.516, 9.11, 12.173], [4.688, 7.964, 12.007], [0.986, 2.712, 8.702], [5.941, 8.342, 9.202], [6.418, 5.698, 6.602], [5.719, 9.681, 8.273], [1.958, 10.354, 11.034], [9.157, 1.967, 14.475], [4.353, 1.982, 8.28], [0.433, 1.247, 6.219], [5.031, 0.62, 6.171], [8.786, 10.09, 6.608], [9.491, 2.459, 12.959], [5.03, 8.687, 10.536], [3.402, 8.92, 12.516], [1.553, 7.498, 9.112], [9.752, 8.802, 6.345], [9.444, 0.815, 5.756], [1.853, 4.984, 5.78], [4.182, 2.531, 12.222], [10.448, 5.289, 10.19], [6.862, 1.652, 11.288], [0.129, 1.588, 12.175], [2.741, 1.795, 12.395], [5.31, 0.279, 15.748], [6.446, 2.672, 10.032], [0.121, 3.906, 9.349], [8.699, 10.322, 8.224], [9.6, 9.981, 10.763], [7.333, 7.686, 9.776], [4.116, 6.498, 11.885], [0.19, 6.666, 9.375], [1.659, 2.0, 9.954], [2.088, 3.343, 7.714], [0.912, 5.236, 11.435], [8.67, 0.37, 9.746], [4.91, 3.044, 9.413], [6.89, 6.03, 11.962], [8.881, 7.668, 11.87], [5.295, 6.881, 6.744], [3.361, 5.199, 16.372], [7.279, 0.536, 22.371], [6.951, 9.286, 20.558], [4.321, 5.777, 18.246], [8.753, 0.146, 15.508], [7.291, 7.872, 14.979], [9.72, 0.541, 22.32], [4.422, 9.292, 20.362], [5.394, 1.398, 12.006], [9.459, 3.923, 15.504], [0.588, 4.036, 20.847], [2.028, 4.035, 22.373], [4.469, 7.54, 22.32], [8.425, 5.786, 21.947], [0.448, 4.01, 18.725], [7.279, 4.036, 22.376], [1.702, 2.286, 20.559], [9.62, 2.269, 18.209], [6.988, 7.881, 17.043], [2.375, 4.916, 13.515], [6.72, 6.261, 13.915], [5.165, 0.505, 18.821], [2.029, 0.535, 22.373], [3.198, 4.111, 18.594], [8.698, 3.965, 17.404], [0.298, 5.206, 16.35], [6.951, 2.287, 20.56], [3.173, 5.785, 21.948], [3.174, 9.284, 21.947], [5.838, 4.037, 20.848], [2.345, 2.823, 15.208], [9.882, 5.75, 18.181], [0.24, 9.359, 17.735], [1.701, 9.286, 20.558], [5.758, 4.065, 18.644], [5.74, 7.71, 18.705], [5.689, 6.201, 16.599], [3.801, 0.25, 15.11], [7.914, 4.941, 14.798], [2.765, 1.925, 17.545], [6.649, 10.459, 14.805], [2.291, 9.789, 17.421], [4.626, 2.362, 18.246], [0.588, 0.536, 20.848], [8.425, 2.286, 21.948], [9.72, 4.041, 22.317], [9.674, 2.293, 20.363], [0.308, 2.5, 16.596], [7.28, 7.536, 22.372], [0.589, 7.536, 20.845], [8.424, 9.286, 21.947], [2.029, 7.534, 22.371], [9.673, 9.295, 20.361], [9.672, 5.795, 20.362], [4.08, 9.154, 18.32], [3.211, 7.386, 18.322], [8.387, 1.279, 17.039], [1.936, 3.862, 17.045], [1.701, 5.784, 20.558], [2.116, 0.897, 15.98], [5.838, 7.536, 20.847], [0.203, 0.564, 18.707], [5.838, 0.535, 20.846], [5.443, 1.705, 16.494], [6.951, 5.785, 20.561], [9.72, 7.541, 22.318], [0.323, 7.504, 18.556], [3.174, 2.285, 21.949], [4.424, 2.292, 20.364], [4.469, 4.04, 22.32], [4.47, 0.538, 22.319], [4.422, 5.795, 20.363], [3.049, 3.71, 14.209], [1.023, 4.73, 12.815], [3.688, 5.663, 13.076], [7.032, 4.839, 17.393], [7.223, 0.242, 10.579], [8.014, 3.224, 9.374], [4.231, 10.366, 11.259], [4.534, 5.795, 15.659], [5.937, 8.326, 12.978], [8.748, 9.116, 16.956], [8.139, 6.485, 17.762], [4.79, 5.921, 14.2], [0.598, 8.809, 12.582], [0.288, 10.317, 15.827], [6.96, 9.097, 13.94]]}, "run_times": ["melt and quench of 2 cells with the learned potential PET-MAD, 64 runs (159 atoms): 2,230 to 5,603 s each on 4 vCPUs (AMD EPYC, Intel Xeon).", "r²SCAN relaxation, 128 runs (159 atoms): 107 to 1,411 s each on 16 vCPUs (AMD EPYC, Intel Xeon).", "HSE06 single point, 4 runs (159 atoms): 487 to 757 s each on 16 vCPUs (AMD EPYC, Intel Xeon)."]}